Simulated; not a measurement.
{"formula": "NaZn3(H2AsO4)(AsO4)2", "space_group": "C2/c", "property": "spin–orbit splittings at the band edges", "method": {"name": "r²SCAN with spin–orbit coupling", "program": "dft", "known_error": "In our tests on 11 semiconductors with no atom heavier than tellurium, r²SCAN's split-off energies were typically 5% under the measured ones (in Carrier and Wei, arXiv:cond-mat/0403409), while its gaps are usually too narrow, and its spin splittings have had only one test against measurement (Sakano et al., arXiv:1205.3005)."}, "notes": ["The bands, and so the gap, were made self-consistent with spin–orbit coupling, with no atom moved.", "The crystal has an inversion, which with time reversal keeps every level twofold, so no band's spins are split.", "Coordinates of k are in the reciprocal axes of the conventional cell.", "The remaining notes are on the crystal's structure and ground state.", "The gap in r²SCAN is typically 20 to 30% too narrow, by our tests."], "values": {"r²SCAN_gap_without_the_coupling_eV": 3.25, "r²SCAN_gap_with_the_coupling_eV": 3.25, "valence_top_at": "near k = (0.17, 0, −0.5)", "conduction_bottom_at": "Γ", "valence_spin_splitting_meV": 0, "valence_spin_splitting_coefficient_α_eV_Å": 0, "conduction_spin_splitting_meV": 0, "conduction_spin_splitting_coefficient_α_eV_Å": 0}, "structure": {"cell": {"a": 12.019, "b": 12.341, "c": 6.763, "beta": 112.65}, "sites": [["Na", "4e", 0, 0.0137, 0.25], ["Zn", "4e", 0, 0.2877, 0.25], ["Zn", "8f", 0.2028, 0.1589, 0.1159], ["H", "8f", 0.1101, 0.482, 0.7952], ["As", "4e", 0, 0.6896, 0.25], ["As", "8f", 0.2219, 0.1157, 0.6151], ["O", "8f", 0.0334, 0.2381, 0.9752], ["O", "8f", 0.1157, 0.3967, 0.7675], ["O", "8f", 0.1299, 0.4086, 0.3332], ["O", "8f", 0.1482, 0.0028, 0.0973], ["O", "8f", 0.1511, 0.1769, 0.374], ["O", "8f", 0.211, 0.1905, 0.8161]], "relaxed_in": "r²SCAN", "starting_structure": "a calculated one from the Materials Cloud three-dimensional crystals database, as copied in the data set Massive Atomic Diversity"}, "ground_state": {"method": "r²SCAN", "program": "dft", "energy_above_hull_meV_per_atom": 0, "magnetic_order": "none"}, "notes_on_the_results": {"notes": ["Without the coupling, neither edge is a threefold level that lies clear of the other bands, so no split-off energy is given."]}, "run_times": {"this_property": ["r²SCAN+SOC single point with band energies (42 atoms, 24 k-points, with a search for the band edges over many further k-points): 30 s on 16 vCPUs (AMD EPYC)."]}}